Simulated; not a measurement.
{"step": "Cu(CH3C(O)CHC(CH2)O)(acac)* → Cu(acac)* + CH3C(O)CHC(CH2)O*", "abbreviations": {"acac": "acetylacetonate, C5H7O2"}, "face": "θ-CuAl₂(001)", "about": "Part of a network of reactions for the thermal atomic layer deposition of CuAl2 on itself. The slab was cut from the crystal at rev-vdW-DF2's lattice (a = 6.044, c = 4.870 Å), and is 7.1 Å thick, with its lowest 55% of atoms held and Al outermost. In rev-vdW-DF2 it had the lowest surface energy of 29 endings of 9 low-index faces that aren't polar, each in its smallest cell, at chemical potentials midway between those of the film's equilibria with its two neighbouring solids. In rev-vdW-DF2's tests of this slab with Cl, CO and an adatom, a finer k-mesh than the energies' moved an energy of adsorption by up to 0.07 eV (5.8%), a wider cell (where the site was the same) by 0.02 eV (1.8%), and more held layers by 0.10 eV (8.0%), where the percentages are of those energies' mean size. The film is taken to be this form of the crystal, though it may grow in another, or be amorphous.", "method": "Plane-wave PAW DFT in our DFT code. rev-vdW-DF2 made the structures and vibrations, from starts that learned potentials proposed, and r²SCAN+rVV10, optB88-vdW and RPBE are single points on those structures. optB88-vdW is close kin to rev-vdW-DF2, so their agreement shows little, and RPBE has no dispersion, so it binds large fragments too weakly. A star marks what is adsorbed. Each fragment is alone in its cell on a clean face, where a film that grows is crowded and rough. Energies are electronic, with no zero-point energy unless they say so. The slab is Al80Cu30, with its lowest 60 atoms held, in a cell of 1.83 nm² by 25 Å, with a dipole correction. Its k-mesh is 2×2 shifted for structures and 3×3 for energies, which are extrapolated from a Gaussian smearing of 0.2 eV. Each energy had a search for lower electronic states. rev-vdW-DF2's also tested for a magnet, and the other methods have spin only where it found one. Wavenumbers are with the slab held still, so by the reduced mass the stretch of a bond to one of its atoms is too low, by up to about half where that atom is much the lighter. Reactants and products are each at their lowest found, and apart, from runs that aren't among those timed here. Atoms count as bonded within 1.22 times the sum of their covalent radii plus 0.1 Å, and hollows of different stacking aren't told apart.", "search": "The learned potential PET-MAD began 32 scans, and refined the lowest, which it also tried at 24 other places. Another learned potential climbed from 32 copies of the lowest tops. DFT tried 1 of the lowest paths, and a lower one may exist. Moves between sites and conformers are taken to be faster than the step. One calculator jumped between all these structures, which is the likely cause of any warning on its trajectory's energy.", "known_errors": ["Against 15 barriers of small molecules on Ru, Rh, Ir and NiAl, derived from measurements (three are those of functionals that match molecular beams, one of them RPBE), the mean absolute error was 0.41 eV (46% of the mean size) in rev-vdW-DF2, 0.50 (55%) in r²SCAN+rVV10, 0.35 (39%) in optB88-vdW and 0.16 (18%) in RPBE. On average rev-vdW-DF2 put the 7 from the gas 0.56 eV (77%) too low, the 5 splittings on the surface 0.29 eV (31%) too low and the 3 recombinations 0.28 eV (22%) too high. In rev-vdW-DF2, 29 differences between them of over 0.2 eV (0.87 on average) were 58% off, and 86% had the right sign. So rev-vdW-DF2 missed our pass mark (0.2 eV and 25%, with differences under 50% off and 85% right in sign). RPBE met it. Trends between faces are barely tested. No measured case had a halogen, a precursor or a large ligand, or was on Mo or a silicide.", "In all 26 whole reactions that were checked against tabulated enthalpies (of metal halides, carbonyls and RuO₄), all four methods put the way from the gaseous precursor to the film too far uphill, by a mean 1.6 to 1.9 eV a molecule (47% to 57% of the mean size). Their spread doesn't show this error, and how it's shared among the steps is unknown.", "A random 162 steps were searched again on PET-MAD alone, about three times as hard and from another seed. In rev-vdW-DF2 its top was over 0.1 eV lower (about 14% of a typical barrier) in 24, and that much higher in 11. Only 10 of the lower ones were converged saddles that lead to the products, and those were at most 0.5 eV lower.", "As a test of the program alone, VASP made r²SCAN+rVV10 single points on the same structures for 1099 steps of smaller fragments without spin. Its barriers differed from our DFT code's by a mean 0.004 eV (0.6% of their mean size), and by at most 0.03."], "outcome": "The top is a saddle that was converged on DFT's forces, with a negative curvature along its mode. DFT relaxations from its two sides gave the structures before and after it. Those could stop at 0.05 eV/Å, so either may be a shelf and no true minimum. The Cu–O distance is already 2.33 Å in the minimum before this saddle, as such a bond is stretched in the reactant too.", "top_above_the_reactants_eV": {"rev-vdW-DF2": 0.46, "r²SCAN+rVV10": 0.52, "optB88-vdW": 0.47, "RPBE": 0.5, "range": "0.06 eV, 12% of their mean size (0.06 eV without RPBE)"}, "reaction_energy_eV": {"rev-vdW-DF2": -1.01, "r²SCAN+rVV10": -1.03, "optB88-vdW": -1.05, "RPBE": -0.9, "range": "0.15 eV, 15% of their mean size (0.04 eV without RPBE)", "signs": "agree"}, "rates": {"about": "By transition-state theory, at kT/h over the highest in free energy of the top and the two sides, with no tunnelling, diffusion or count of equivalent paths. Where two fragments meet, a constant is per site, and is to be multiplied by both coverages. The adsorbate's atoms vibrate harmonically on a rigid slab, with imaginary modes and those under 50 cm⁻¹ raised to that, which understates the entropy of what is loosely bound.", "°C": [200, 300, 400], "forward": {"rev-vdW-DF2_zero_point_change_to_the_top_eV": -0.02, "rev-vdW-DF2_prefactor_over_the_top_at_300_°C_per_s": "4.6e+12", "log10_rate_constant_per_s": {"rev-vdW-DF2": [8.0, 8.8, 9.4], "r²SCAN+rVV10": [7.3, 8.3, 8.9], "optB88-vdW": [7.9, 8.8, 9.4], "RPBE": [7.5, 8.5, 9.1], "range": [0.7, 0.5, 0.5], "range_without_RPBE": [0.7, 0.5, 0.5]}}, "backward": {"rev-vdW-DF2_zero_point_change_to_the_top_eV": 0.0, "rev-vdW-DF2_prefactor_over_the_top_at_300_°C_per_s": "9.3e+13", "log10_rate_constant_per_s": {"rev-vdW-DF2": [-1.7, 1.1, 3.0], "r²SCAN+rVV10": [-2.6, 0.4, 2.4], "optB88-vdW": [-2.2, 0.7, 2.7], "RPBE": [-1.0, 1.7, 3.5], "range": [1.6, 1.3, 1.1], "range_without_RPBE": [0.9, 0.7, 0.6]}}}, "in_rev-vdW-DF2": {"apart": {"Cu(CH3C(O)CHC(CH2)O)(acac)*": "Cu to 3 Al; C to 1 Al (×2); O to 1 Al (×3); O to 2 Al", "Cu(acac)*": "Cu to 3 Al; O to 1 Al; C to 1 Al; O to 2 Al", "CH3C(O)CHC(CH2)O*": "C to 1 Al (×2); O to 1 Al; C to 2 Al; O to 2 Al"}, "along_the_path": {"before": {"eV_against_the_top_on_the_structures_mesh": -0.45, "parting_Cu1–O14_Å": 2.33, "bonded": "Cu to 3 Al; C to 1 Al (×2); O to 1 Al (×3); O to 2 Al"}, "top": {"eV_against_the_top_on_the_structures_mesh": 0.0, "parting_Cu1–O14_Å": 3.16, "bonded": "Cu to 3 Al; C to 1 Al (×2); O to 1 Al (×2); O to 2 Al (×2)"}, "after": {"eV_against_the_top_on_the_structures_mesh": -0.19, "parting_Cu1–O14_Å": 3.58, "bonded": "Cu to 3 Al; C to 1 Al (×2); O to 1 Al (×2); O to 2 Al (×2)"}}, "at_the_top": {"bonds_to_the_slab_Å": {"Cu1–Al(s)": [2.39, 2.44, 2.45], "C2–Al(s)": [2.17], "O6–Al(s)": [1.79], "O14–Al(s)": [1.85, 2.4], "C19–Al(s)": [2.09], "O20–Al(s)": [1.87, 1.89], "O28–Al(s)": [1.87]}, "own_bonds_Å": {"C2–C5": 1.42, "C5–O6": 1.32, "C5–C7": 1.44, "C7–C9": 1.38, "C9–C10": 1.49, "C9–O14": 1.33, "C15–C19": 1.52, "C19–O20": 1.52, "C19–C21": 1.48, "C21–C23": 1.35, "C23–C24": 1.5, "Cu1–O28": 2.13, "C23–O28": 1.38}, "bader_charge_e": -5.09, "bader_charges_e": {"Cu1": -0.78, "C2": -0.47, "C5": 0.65, "O6": -1.36, "C7": -0.05, "C9": 0.61, "C10": 0.03, "O14": -1.42, "C15": 0.02, "C19": -0.19, "O20": -1.42, "C21": -0.06, "C23": 0.47, "C24": 0.02, "O28": -1.31}, "work_function_eV": {"clean": 4.06, "with_it": 3.62}, "largest_move_of_a_slab_atom_Å": 0.67, "wavenumbers_cm-1": "160i 61 69 81 101 110 114 137 143 149 165 168 176 181 198 228 232 251 257 259 281 297 340 351 377 411 453 469 485 512 526 526 583 623 658 666 698 718 756 777 871 876 928 935 955 986 998 1006 1007 1015 1022 1055 1146 1163 1178 1254 1297 1331 1343 1345 1356 1374 1404 1410 1412 1417 1419 1422 1444 1536 1642 2869 2896 2929 2940 2955 2986 2988 2995 3026 3043 3067 3075 3096", "structure_Å": "Cu1 0.00 0.00 1.76; C2 -6.54 2.18 2.39; H3 -6.66 3.27 2.42; H4 -7.29 1.63 2.97; C5 -5.21 1.70 2.50; O6 -4.21 2.41 1.99; C7 -4.90 0.44 3.10; H8 -5.56 0.06 3.88; C9 -3.80 -0.32 2.75; C10 -3.36 -1.53 3.50; H11 -3.36 -2.41 2.84; H12 -2.32 -1.41 3.85; H13 -4.01 -1.72 4.36; O14 -3.16 -0.04 1.62; C15 -0.76 -6.28 2.71; H16 0.08 -6.76 3.24; H17 -1.19 -7.04 2.05; H18 -1.52 -5.99 3.46; C19 -0.25 -5.07 1.95; O20 -1.45 -4.47 1.22; C21 0.36 -4.10 2.89; H22 1.01 -4.57 3.63; C23 0.24 -2.76 2.95; C24 0.95 -1.91 3.95; H25 1.63 -1.20 3.44; H26 0.24 -1.30 4.53; H27 1.55 -2.51 4.65; O28 -0.53 -2.04 2.07; Al(s) 0.47 1.99 0.41; Al(s) -1.92 0.15 0.26; Al(s) 1.07 -0.83 -0.21; Al(s) -7.03 1.90 0.30; Al(s) -3.84 2.77 0.28; Al(s) -4.76 -0.37 -0.13; Al(s) 1.02 -5.39 0.32; Al(s) -2.06 -5.61 -0.13; Al(s) -1.06 -2.79 0.45"}}, "notes": ["Whatever has over nine atoms other than H is in a wider cell than the rest. Each energy is taken against its own cell's clean slab."], "doubts": ["Some of these results are doubtful; see the notes after them."], "notes_on_the_results": {"doubts": ["Cu(CH3C(O)CHC(CH2)O)(acac)* moves an atom of the slab by 0.79 Å, so it doesn't simply lie on the face as that was cut.", "Cu(CH3C(O)CHC(CH2)O)(acac)* is 0.44 eV higher in rev-vdW-DF2 in the lowest pose found with no bond past the usual limit.", "Cu(acac)* moves distant atoms of the slab by up to 0.51 Å, so its energy may include a change of the face itself."]}, "run_times": ["a search for a fragment's poses with the learned potential PET-MAD (138 atoms): 1,358 s on 16 vCPUs (AMD EPYC).", "a search for a step's saddles with the learned potential PET-MAD (138 atoms): 2,063 s on 16 vCPUs (AMD EPYC).", "rev-vdW-DF2 search for a saddle and its ends in our DFT code, with the learned potential PET-MAD choosing the steps, 4 runs (138 atoms): 338 to 1,150 s each on 16 vCPUs (AMD EPYC).", "rev-vdW-DF2 relaxation of a slab in our DFT code (110 atoms): 31 s on 16 vCPUs (AMD EPYC).", "rev-vdW-DF2 single point on a slab in our DFT code, with a search for lower electronic states, 3 runs (110 to 138 atoms): 31 to 278 s each on 16 vCPUs (AMD EPYC).", "r²SCAN+rVV10 single point on a slab in our DFT code, with a search for lower electronic states, 2 runs (110 to 138 atoms): 165 to 232 s each on 16 vCPUs (AMD EPYC).", "optB88-vdW single point on a slab in our DFT code, with a search for lower electronic states, 2 runs (110 to 138 atoms): 66 to 114 s each on 16 vCPUs (AMD EPYC).", "RPBE single point on a slab in our DFT code, with a search for lower electronic states, 2 runs (110 to 138 atoms): 41 to 88 s each on 16 vCPUs (AMD EPYC).", "searches for saddles and their ends with a learned potential, and not DFT (138 atoms): 15 s on one shared H100.", "rev-vdW-DF2 force constants of an adsorbate by finite differences in our DFT code, 5 runs (138 atoms): 804 to 1,364 s each on 16 vCPUs (AMD EPYC)."]}